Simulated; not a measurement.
{"material": "Ge/Zn₀.₉₃₇₅Cd₀.₀₆₂₅Se on GaAs(110)", "family": "junctions between semiconductors of different families", "design": {"substrate": "GaAs", "face": "110", "first": "Ge", "second": "Zn0.9375Cd0.0625Se"}, "junction": "Ge/Zn₀.₉₃₇₅Cd₀.₀₆₂₅Se on GaAs(110)", "substrate": "GaAs", "face": "110", "method": "VASP. Each layer is strained to the substrate's lattice and relaxed in r²SCAN+rVV10. Its band edges are HSE06's, plus the shift that spin–orbit coupling gives the valence edge in r²SCAN. A superlattice of the two, relaxed in r²SCAN, lines them up. An alloy's conduction edge is the centre of its lowest unfolded valley. Its valence edge comes from the centre of its cell's three top levels, split again by the standard three-band formula, with its parents' calculated splitting under this strain and the cell's own strength of spin–orbit coupling.", "check_against_measurements": {"summary": "Against 14 measured junctions between families, the barrier for holes missed by 0.38 eV on average and by up to 0.75. Ten have germanium or its tin alloy as one side, six of them from one laboratory, and all ten steps came out too large in size. Only two join a III–V to a II–VI, and both came out about 0.2 eV too small. The other two, with silicon and copper chloride, came out 0.6 eV too small, and silicon-rich layers were left out of these rules after that was seen. Ten were measured on (001), where the offset depends on the interface's make-up, and all were calculated on (110). Barriers for electrons missed by 0.34 on average, their changes were no better than predicting none, and the gaps weren't scored.", "properties": {"barrier for holes": {"bar": "missed, with values 0.38 eV off on average against a bar of 0.34, though its error in a change is 0.17 where predicting no change has 0.49", "least_change_taken_as_resolved": "0.65 eV"}}, "failed": {"barrier for electrons": "an error in a change of 0.34 eV, against a bar of 0.17 and 0.33 for predicting no change"}}, "limits": "The atoms are at rest and the interfaces abrupt. Each layer is taken as coherent and uniform, whether or not it could be grown so. This method's gaps are mostly too small, by up to about 0.3 eV in cubic III–V compounds, 0.5 in cubic II–VI ones and 0.9 in ZnO, so it can close a narrow gap that is really open. Real interfaces between families mix and dope each other, which is left out. Against the centre of the top levels in cells of 256 atoms, in r²SCAN without spin–orbit coupling, an alloy's valence edge was mostly within 0.04 eV, but up to 0.12 too low in alloys of very unlike anions, whose highest, partly localised level lay up to 0.18 above it. The small cell also mixes the valleys, so the conduction edge can lie 0.3 eV above the cell's lowest level, and is then uncertain by about 0.1.", "definition": "A barrier is the step in energy that a carrier meets in passing from the first layer into the second, as the mean of the superlattice's two interfaces. For electrons it is the second layer's conduction edge less the first's, and for holes the first layer's valence edge less the second's.", "barriers_eV": {"HSE06": {"electrons": 0.019, "holes": 1.526}, "HSE06 with spin–orbit coupling": {"electrons": 0.019, "holes": 1.505}}, "alignment_as_calculated": "of type I, with both carriers in the first layer, though its smaller barrier is near enough to zero for the method's error to change the type", "first_layer": {"material": "Ge", "cell": "four atoms", "unstrained_a_by_Vegards_law_A": 5.65, "mean_strain_in_plane_percent": 0.02, "strain_along_growth_axis_percent": 0.04, "mean_tensile_stress_in_plane_GPa": -0.0, "mean_bond_lengths_A": {"Ge–Ge": 2.447}, "band_gap_eV": {"HSE06": 0.806, "HSE06 with spin–orbit coupling": 0.711}, "HSE06_valleys_above_conduction_edge_eV": {"L": [0.0, 0.0, -0.0, -0.0], "Γ": [0.08], "Δ": [0.24, 0.24, 0.24], "X": [0.44, 0.44, 0.44]}, "r2SCAN_splitting_of_top_two_valence_bands_eV": 0.002, "structure_before_relaxing": {"cell_A": [[3.996, 0.0, 0.0], [0.0, 5.651, 0.0], [0.0, 0.0, 3.995]], "symbols": ["Ge", "Ge", "Ge", "Ge"], "positions_A": [[0.0, 0.0, 0.999], [0.0, 1.413, 2.996], [1.998, 2.826, 2.996], [1.998, 4.238, 0.999]]}, "structure_after_relaxing": {"cell_A": [[3.996, 0.0, 0.0], [0.0, 5.651, 0.0], [0.0, 0.0, 3.997]], "symbols": ["Ge", "Ge", "Ge", "Ge"], "positions_A": [[0.0, 0.0, 0.999], [-0.0, 1.413, 2.998], [1.998, 2.826, 2.998], [1.998, 4.238, 0.999]]}}, "second_layer": {"material": "Zn0.9375Cd0.0625Se", "cell": "one special quasirandom structure of 32 atoms", "unstrained_a_by_Vegards_law_A": 5.676, "mean_strain_in_plane_percent": -0.44, "strain_along_growth_axis_percent": 0.34, "mean_tensile_stress_in_plane_GPa": -0.6, "mean_bond_lengths_A": {"Cd–Se": 2.596, "Zn–Se": 2.445}, "band_gap_eV": {"HSE06": 2.351, "HSE06 with spin–orbit coupling": 2.234}, "HSE06_valleys_above_conduction_edge_eV": {"Γ": [0.0], "L": [1.29, 1.29, 1.22, 1.22], "X": [1.45, 1.45, 1.42], "Δ": [1.57, 1.57, 1.53]}, "splitting_of_top_two_valence_bands_from_its_parents_under_this_strain_eV": 0.031, "small_cells_own_highest_level_above_the_valence_edge_eV": -0.002, "structure_before_relaxing": {"cell_A": [[7.992, 0.0, 0.0], [0.0, 11.302, 0.0], [0.0, 0.0, 8.048]], "symbols": ["Zn", "Se", "Zn", "Se", "Zn", "Se", "Zn", "Se", "Zn", "Se", "Zn", "Se", "Zn", "Se", "Zn", "Se", "Zn", "Se", "Zn", "Se", "Zn", "Se", "Zn", "Se", "Zn", "Se", "Zn", "Se", "Zn", "Se", "Cd", "Se"], "positions_A": [[0.0, 0.0, 1.006], [0.0, 1.413, 3.018], [1.998, 2.826, 3.018], [1.998, 4.238, 1.006], [0.0, 0.0, 5.03], [0.0, 1.413, 7.042], [1.998, 2.826, 7.042], [1.998, 4.238, 5.03], [0.0, 5.651, 1.006], [0.0, 7.064, 3.018], [1.998, 8.476, 3.018], [1.998, 9.889, 1.006], [0.0, 5.651, 5.03], [0.0, 7.064, 7.042], [1.998, 8.476, 7.042], [1.998, 9.889, 5.03], [3.996, 0.0, 1.006], [3.996, 1.413, 3.018], [5.994, 2.826, 3.018], [5.994, 4.238, 1.006], [3.996, 0.0, 5.03], [3.996, 1.413, 7.042], [5.994, 2.826, 7.042], [5.994, 4.238, 5.03], [3.996, 5.651, 1.006], [3.996, 7.064, 3.018], [5.994, 8.476, 3.018], [5.994, 9.889, 1.006], [3.996, 5.651, 5.03], [3.996, 7.064, 7.042], [5.994, 8.476, 7.042], [5.994, 9.889, 5.03]]}, "structure_after_relaxing": {"cell_A": [[7.992, 0.0, 0.0], [0.0, 11.302, 0.0], [0.0, 0.0, 8.054]], "symbols": ["Zn", "Se", "Zn", "Se", "Zn", "Se", "Zn", "Se", "Zn", "Se", "Zn", "Se", "Zn", "Se", "Zn", "Se", "Zn", "Se", "Zn", "Se", "Zn", "Se", "Zn", "Se", "Zn", "Se", "Zn", "Se", "Zn", "Se", "Cd", "Se"], "positions_A": [[0.026, 0.036, 1.017], [0.012, 1.435, 3.02], [1.998, 2.828, 3.02], [1.998, 4.205, 1.019], [0.026, 0.036, 5.024], [0.002, 1.415, 7.047], [1.998, 2.828, 7.047], [1.998, 4.205, 5.022], [0.015, 5.622, 1.029], [-0.001, 7.058, 3.02], [1.998, 8.479, 3.02], [1.998, 9.886, 1.004], [0.015, 5.622, 5.011], [0.101, 6.959, 7.047], [1.998, 8.478, 7.047], [1.998, 9.886, 5.036], [3.97, 0.036, 1.017], [3.984, 1.435, 3.02], [5.994, 2.828, 3.02], [5.994, 4.231, 1.009], [3.97, 0.036, 5.024], [3.994, 1.415, 7.047], [5.994, 2.831, 7.047], [5.994, 4.231, 5.031], [3.981, 5.622, 1.029], [3.997, 7.058, 3.02], [5.994, 8.478, 3.02], [5.994, 9.988, 1.112], [3.981, 5.622, 5.011], [3.895, 6.959, 7.047], [5.994, 8.487, 7.047], [5.994, 9.988, 4.929]]}}, "superlattice_before_relaxing": {"cell_A": [[7.992, 0.0, 0.0], [0.0, 11.302, 0.0], [0.0, 0.0, 32.096]], "symbols": ["Ge", "Ge", "Ge", "Ge", "Ge", "Ge", "Ge", "Ge", "Ge", "Ge", "Ge", "Ge", "Ge", "Ge", "Ge", "Ge", "Ge", "Ge", "Ge", "Ge", "Ge", "Ge", "Ge", "Ge", "Ge", "Ge", "Ge", "Ge", "Ge", "Ge", "Ge", "Ge", "Ge", "Ge", "Ge", "Ge", "Ge", "Ge", "Ge", "Ge", "Ge", "Ge", "Ge", "Ge", "Ge", "Ge", "Ge", "Ge", "Ge", "Ge", "Ge", "Ge", "Ge", "Ge", "Ge", "Ge", "Ge", "Ge", "Ge", "Ge", "Ge", "Ge", "Ge", "Ge", "Zn", "Se", "Zn", "Se", "Zn", "Se", "Zn", "Se", "Zn", "Se", "Zn", "Se", "Zn", "Se", "Zn", "Se", "Zn", "Se", "Zn", "Se", "Zn", "Se", "Zn", "Se", "Zn", "Se", "Zn", "Se", "Zn", "Se", "Cd", "Se", "Zn", "Se", "Zn", "Se", "Zn", "Se", "Zn", "Se", "Zn", "Se", "Zn", "Se", "Zn", "Se", "Zn", "Se", "Zn", "Se", "Zn", "Se", "Zn", "Se", "Zn", "Se", "Zn", "Se", "Zn", "Se", "Zn", "Se", "Cd", "Se"], "positions_A": [[0.0, 0.0, 0.999], [0.0, 1.413, 2.998], [1.998, 2.826, 2.998], [1.998, 4.238, 0.999], [0.0, 0.0, 4.996], [0.0, 1.413, 6.994], [1.998, 2.826, 6.994], [1.998, 4.238, 4.996], [0.0, 0.0, 8.993], [0.0, 1.413, 10.991], [1.998, 2.826, 10.991], [1.998, 4.238, 8.993], [0.0, 0.0, 12.99], [0.0, 1.413, 14.988], [1.998, 2.826, 14.988], [1.998, 4.238, 12.99], [0.0, 5.651, 0.999], [0.0, 7.064, 2.998], [1.998, 8.477, 2.998], [1.998, 9.889, 0.999], [0.0, 5.651, 4.996], [0.0, 7.064, 6.994], [1.998, 8.477, 6.994], [1.998, 9.889, 4.996], [0.0, 5.651, 8.993], [0.0, 7.064, 10.991], [1.998, 8.477, 10.991], [1.998, 9.889, 8.993], [0.0, 5.651, 12.99], [0.0, 7.064, 14.988], [1.998, 8.477, 14.988], [1.998, 9.889, 12.99], [3.996, 0.0, 0.999], [3.996, 1.413, 2.998], [5.994, 2.826, 2.998], [5.994, 4.238, 0.999], [3.996, 0.0, 4.996], [3.996, 1.413, 6.994], [5.994, 2.826, 6.994], [5.994, 4.238, 4.996], [3.996, 0.0, 8.993], [3.996, 1.413, 10.991], [5.994, 2.826, 10.991], [5.994, 4.238, 8.993], [3.996, 0.0, 12.99], [3.996, 1.413, 14.988], [5.994, 2.826, 14.988], [5.994, 4.238, 12.99], [3.996, 5.651, 0.999], [3.996, 7.064, 2.998], [5.994, 8.477, 2.998], [5.994, 9.889, 0.999], [3.996, 5.651, 4.996], [3.996, 7.064, 6.994], [5.994, 8.477, 6.994], [5.994, 9.889, 4.996], [3.996, 5.651, 8.993], [3.996, 7.064, 10.991], [5.994, 8.477, 10.991], [5.994, 9.889, 8.993], [3.996, 5.651, 12.99], [3.996, 7.064, 14.988], [5.994, 8.477, 14.988], [5.994, 9.889, 12.99], [0.026, 0.036, 17.004], [0.012, 1.435, 19.008], [1.998, 2.828, 19.008], [1.998, 4.205, 17.006], [0.026, 0.036, 21.011], [0.002, 1.415, 23.035], [1.998, 2.828, 23.035], [1.998, 4.205, 21.009], [0.015, 5.622, 17.017], [7.99, 7.058, 19.008], [1.998, 8.479, 19.008], [1.998, 9.886, 16.992], [0.015, 5.622, 20.999], [0.101, 6.959, 23.035], [1.998, 8.478, 23.035], [1.998, 9.886, 21.024], [3.97, 0.036, 17.004], [3.984, 1.435, 19.008], [5.994, 2.828, 19.008], [5.994, 4.231, 16.997], [3.97, 0.036, 21.011], [3.994, 1.415, 23.035], [5.994, 2.831, 23.035], [5.994, 4.231, 21.019], [3.981, 5.622, 17.017], [3.997, 7.058, 19.008], [5.994, 8.478, 19.008], [5.994, 9.988, 17.099], [3.981, 5.622, 20.999], [3.895, 6.959, 23.035], [5.994, 8.487, 23.035], [5.994, 9.988, 20.916], [0.026, 0.036, 25.058], [0.012, 1.435, 27.062], [1.998, 2.828, 27.062], [1.998, 4.205, 25.06], [0.026, 0.036, 29.065], [0.002, 1.415, 31.089], [1.998, 2.828, 31.089], [1.998, 4.205, 29.063], [0.015, 5.622, 25.071], [7.99, 7.058, 27.062], [1.998, 8.479, 27.062], [1.998, 9.886, 25.046], [0.015, 5.622, 29.053], [0.101, 6.959, 31.089], [1.998, 8.478, 31.089], [1.998, 9.886, 29.078], [3.97, 0.036, 25.058], [3.984, 1.435, 27.062], [5.994, 2.828, 27.062], [5.994, 4.231, 25.051], [3.97, 0.036, 29.065], [3.994, 1.415, 31.089], [5.994, 2.831, 31.089], [5.994, 4.231, 29.073], [3.981, 5.622, 25.071], [3.997, 7.058, 27.062], [5.994, 8.478, 27.062], [5.994, 9.988, 25.153], [3.981, 5.622, 29.053], [3.895, 6.959, 31.089], [5.994, 8.487, 31.089], [5.994, 9.988, 28.97]]}, "superlattice_after_relaxing": {"cell_A": [[7.992, 0.0, 0.0], [0.0, 11.302, 0.0], [0.0, 0.0, 32.096]], "symbols": ["Ge", "Ge", "Ge", "Ge", "Ge", "Ge", "Ge", "Ge", "Ge", "Ge", "Ge", "Ge", "Ge", "Ge", "Ge", "Ge", "Ge", "Ge", "Ge", "Ge", "Ge", "Ge", "Ge", "Ge", "Ge", "Ge", "Ge", "Ge", "Ge", "Ge", "Ge", "Ge", "Ge", "Ge", "Ge", "Ge", "Ge", "Ge", "Ge", "Ge", "Ge", "Ge", "Ge", "Ge", "Ge", "Ge", "Ge", "Ge", "Ge", "Ge", "Ge", "Ge", "Ge", "Ge", "Ge", "Ge", "Ge", "Ge", "Ge", "Ge", "Ge", "Ge", "Ge", "Ge", "Zn", "Se", "Zn", "Se", "Zn", "Se", "Zn", "Se", "Zn", "Se", "Zn", "Se", "Zn", "Se", "Zn", "Se", "Zn", "Se", "Zn", "Se", "Zn", "Se", "Zn", "Se", "Zn", "Se", "Zn", "Se", "Zn", "Se", "Cd", "Se", "Zn", "Se", "Zn", "Se", "Zn", "Se", "Zn", "Se", "Zn", "Se", "Zn", "Se", "Zn", "Se", "Zn", "Se", "Zn", "Se", "Zn", "Se", "Zn", "Se", "Zn", "Se", "Zn", "Se", "Zn", "Se", "Zn", "Se", "Cd", "Se"], "positions_A": [[0.025, 0.066, 1.119], [0.01, 1.604, 3.021], [1.998, 3.011, 3.057], [1.998, 4.248, 0.966], [-0.002, 0.148, 4.998], [0.001, 1.569, 6.993], [1.998, 2.984, 7.022], [1.998, 4.414, 5.041], [0.001, 0.158, 8.992], [0.001, 1.568, 10.986], [1.998, 2.979, 11.016], [1.998, 4.393, 9.019], [-0.0, 0.177, 12.989], [0.0, 1.462, 15.062], [1.997, 2.857, 14.896], [1.998, 4.414, 13.003], [0.013, 5.654, 1.107], [0.002, 7.238, 2.989], [1.998, 8.652, 3.009], [1.998, 9.937, 0.932], [-0.004, 5.816, 4.994], [-0.002, 7.223, 6.998], [1.998, 8.632, 7.018], [1.998, 10.04, 5.019], [0.001, 5.805, 8.991], [-0.0, 7.217, 10.986], [1.998, 8.63, 11.015], [1.998, 10.046, 9.016], [0.0, 5.824, 12.99], [-0.003, 7.115, 15.058], [1.997, 8.508, 14.899], [1.998, 10.068, 13.006], [3.971, 0.066, 1.119], [3.986, 1.604, 3.021], [5.994, 3.002, 3.014], [5.994, 4.277, 0.931], [3.998, 0.148, 4.998], [3.995, 1.569, 6.993], [5.994, 2.982, 7.015], [5.994, 4.396, 5.018], [3.995, 0.158, 8.992], [3.995, 1.568, 10.986], [5.994, 2.979, 11.014], [5.994, 4.394, 9.014], [3.995, 0.177, 12.989], [3.994, 1.462, 15.062], [5.993, 2.857, 14.902], [5.993, 4.414, 13.006], [3.983, 5.654, 1.107], [3.995, 7.238, 2.989], [5.994, 8.651, 3.046], [5.994, 10.028, 1.047], [4.001, 5.816, 4.994], [3.998, 7.223, 6.998], [5.994, 8.634, 7.041], [5.994, 10.036, 5.048], [3.995, 5.805, 8.991], [3.996, 7.217, 10.986], [5.994, 8.63, 11.016], [5.994, 10.051, 9.026], [3.995, 5.824, 12.99], [3.998, 7.115, 15.058], [5.993, 8.51, 14.883], [5.993, 10.069, 12.999], [0.001, -0.026, 16.935], [0.006, 1.275, 19.018], [1.997, 2.664, 18.977], [1.997, 4.161, 17.014], [0.026, -0.113, 21.015], [-0.002, 1.256, 23.04], [1.998, 2.663, 23.012], [1.998, 4.041, 20.986], [-0.002, 5.64, 16.939], [7.992, 6.905, 19.051], [1.997, 8.309, 19.023], [1.997, 9.791, 17.036], [0.019, 5.462, 21.017], [0.102, 6.81, 23.039], [1.998, 8.328, 23.017], [1.998, 9.741, 21.015], [3.993, -0.026, 16.935], [3.988, 1.275, 19.018], [5.993, 2.662, 19.009], [5.993, 4.151, 17.029], [3.969, -0.113, 21.015], [3.997, 1.256, 23.04], [5.994, 2.675, 23.017], [5.993, 4.077, 21.008], [3.997, 5.64, 16.939], [3.994, 6.905, 19.051], [5.993, 8.303, 18.969], [5.993, 9.792, 17.001], [3.976, 5.462, 21.017], [3.894, 6.81, 23.039], [5.994, 8.339, 22.975], [5.993, 9.845, 20.852], [0.023, -0.123, 25.067], [0.01, 1.286, 27.057], [1.998, 2.674, 27.024], [1.998, 4.051, 25.029], [0.022, -0.141, 29.04], [-0.0, 1.313, 31.055], [1.999, 2.799, 31.153], [1.998, 4.042, 29.024], [0.018, 5.471, 25.071], [7.995, 6.905, 27.057], [1.998, 8.327, 27.025], [1.998, 9.735, 25.023], [0.018, 5.449, 29.031], [0.098, 6.87, 31.043], [1.998, 8.455, 31.141], [1.998, 9.728, 29.027], [3.974, -0.123, 25.067], [3.987, 1.286, 27.057], [5.994, 2.68, 27.022], [5.994, 4.084, 25.023], [3.975, -0.141, 29.04], [3.997, 1.313, 31.055], [5.994, 2.804, 31.137], [5.994, 4.074, 29.023], [3.978, 5.471, 25.071], [3.994, 6.905, 27.057], [5.994, 8.314, 27.018], [5.994, 9.823, 25.112], [3.979, 5.449, 29.031], [3.899, 6.87, 31.043], [5.994, 8.471, 31.16], [5.994, 9.817, 28.918]]}, "run_times": ["r²SCAN+rVV10 relaxation of a strained layer in VASP, 2 runs (4 to 32 atoms): 121 to 1,142 s each on 16 vCPUs (AMD EPYC).", "r²SCAN and HSE06 levels of a strained layer in VASP, 2 runs (4 to 32 atoms): 413 to 2,132 s each on 16 vCPUs (AMD EPYC).", "r²SCAN levels of a strained layer, without and with spin–orbit coupling, in VASP, 2 runs (4 to 32 atoms): 45 to 660 s each on 16 vCPUs (AMD EPYC, Intel Xeon).", "r²SCAN relaxation of the superlattice in VASP (128 atoms): 2,749 s on 60 vCPUs (Intel Xeon)."]}